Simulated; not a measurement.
{"formula": "C14H11FN2O3", "space_group": "Cc", "property": "Bader charges", "method": {"name": "r²SCAN+rVV10, with Bader's analysis of the density", "program": "our DFT code", "known_error": "In our tests on over 100 crystals, our DFT code's and VASP's mean charges of an element differed by 0.01 e in the median, and by about 0.3 e at most, in perchlorates, where our DFT code's match a calculation with all the electrons."}, "notes": ["Sites are numbered by element in the order of the structure's list, and are given only where an element's atoms differ by 0.05 e or more.", "A Bader charge is not an oxidation state: in a salt it's usually smaller, and in an alloy it also counts how the atoms share the space.", "Our own script averages the atoms' charges, and gives any maximum of the density on a bond between two like atoms of a non-metal or metalloid to those atoms."], "caution": "The crystal's structure or ground state is in some doubt; see the notes after the results.", "structure": {"cell": {"a": 10.335, "b": 13.464, "c": 8.184, "beta": 90.11}, "sites": [["C", "4a", 0, 0.0002, 0], ["C", "4a", 0.015, 0.1955, 0.888], ["C", "4a", 0.0187, 0.2963, 0.8396], ["C", "4a", 0.0648, 0.1664, 0.0369], ["C", "4a", 0.0694, 0.3674, 0.9438], ["C", "4a", 0.1185, 0.2389, 0.1433], ["C", "4a", 0.1194, 0.3396, 0.0959], ["C", "4a", 0.1706, 0.4134, 0.2056], ["C", "4a", 0.2736, 0.1268, 0.6505], ["C", "4a", 0.291, 0.2277, 0.6766], ["C", "4a", 0.3109, 0.0587, 0.7707], ["C", "4a", 0.3452, 0.2592, 0.8221], ["C", "4a", 0.3663, 0.0916, 0.9147], ["C", "4a", 0.3844, 0.1933, 0.9447], ["H", "4a", 0.0035, 0.0685, 0.5697], ["H", "4a", 0.0475, -0.0114, 0.8823], ["H", "4a", 0.0718, 0.4447, 0.9068], ["H", "4a", 0.1692, 0.4909, 0.1615], ["H", "4a", 0.1955, 0.2718, 0.341], ["H", "4a", 0.2309, 0.1016, 0.537], ["H", "4a", 0.2626, 0.2834, 0.5881], ["H", "4a", 0.2959, 0.0201, 0.2514], ["H", "4a", 0.3953, 0.0399, 1.009], ["H", "4a", 0.3996, 0.4773, 0.4804], ["H", "4a", 0.4724, 0.3579, 0.3055], ["O", "4a", 0.067, 0.0731, 0.095], ["O", "4a", 0.1652, 0.2097, 0.2865], ["O", "4a", 0.2137, 0.3941, 0.3433], ["N", "4a", 0.4333, 0.2333, 0.0907], ["N", "4a", 0.4749, 0.1683, 0.1891], ["F", "4a", 0.3598, 0.3573, 0.8447]], "relaxed_in": "r²SCAN+rVV10", "starting_structure": "a measured one from the Crystallography Open Database"}, "values": {"mean_charges_e": {"C": 0.27, "H": 0.13, "O": -1.18, "N": -0.53, "F": -0.69}, "charges_of_unlike_sites_e": {"C1": 0.43, "C2": -0.01, "C3": 0.43, "C4": 0.6, "C5": -0.02, "C6": 0.64, "C7": 0.0, "C8": 0.94, "C9": -0.03, "C10": 0.01, "C11": -0.03, "C12": 0.49, "C13": -0.04, "C14": 0.41, "H1": 0.07, "H2": 0.07, "H3": 0.09, "H4": 0.08, "H5": 0.64, "H6": 0.08, "H7": 0.08, "H8": 0.08, "H9": 0.09, "H10": 0.06, "H11": 0.1}, "mean_basin_volumes_Å3": {"C": 9.3, "H": 5.7, "O": 16.0, "N": 14.0, "F": 15.0}}, "ground_state": {"method": "r²SCAN+rVV10", "program": "our DFT code", "energy_above_hull_meV_per_atom": 335, "magnetic_order": "none"}, "notes_on_the_results": {"notes": ["The remaining notes are on the crystal's structure and ground state.", "Its volume ends 8% smaller than in the measured structure from which it began. The calculation leaves out thermal and zero-point expansion.", "In our tests on crystals of molecules, so narrow a gap in r²SCAN+rVV10 was typically 25 to 40% narrower than HSE06's, which may itself be too narrow."]}, "run_times": {"this_property": ["Our DFT code, r²SCAN+rVV10 single point with Bader charges (62 atoms, 72 k-points): 54 s on 16 vCPUs (Intel Xeon)."]}}